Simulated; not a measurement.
{"formula": "ScCu5", "space_group": "P6/mmm", "property": "optical response and colour of a metal", "method": {"name": "r²SCAN", "program": "dft", "known_error": "In our tests on 21 metals, its reflectance near 633 nm missed the measured one by 4 percentage points in the median, but by 19 to 28 in copper, TiN and AuAl₂, and in an earlier test by 38 in VN."}, "notes": ["The spectrum is that of independent particles, without local fields or spin–orbit coupling. The free electrons' damping isn't calculated, but taken as 0.1 eV. The transitions between bands are smeared by 0.1 eV, and their lifetimes, which would smooth peaks and dips, are left out.", "A reflectance is a flat surface's at normal incidence, and the colour is that of its mirror reflection in daylight. They and ε are means over polarisations. The film is free-standing and has that mean ε, and the sunlight is AM1.5G. The sphere is far smaller than the wavelength, and a value for a range is a mean over photon energy. The dip is the lowest clear local minimum from 390 to 750 nm, and its place is only rough.", "r²SCAN puts the filled d bands of Cu too high, so any transitions from them begin too low, in a true metal by some tenths of an eV.", "The lowest plasmon is taken as the first energy at which ε₁ rises through zero with an ε₂ under 2, or under 5 if that zero is sharp. The strongest peak of energy loss can lie far higher. Over 8 eV ε₁ often grazes zero, so the plasmon can be many eV wide, and another zero could have counted. Its energy hasn't been tested against measurement."], "structure": {"cell": {"a": 4.842, "c": 4.039}, "sites": [["Sc", "1a", 0, 0, 0], ["Cu", "2c", "1/3", "2/3", 0], ["Cu", "3g", 0.5, 0, 0.5]], "relaxed_in": "r²SCAN", "starting_structure": "a calculated one from the Alexandria database"}, "values": {"unscreened_plasma_energy_of_free_electrons_eV": 5.75, "least_unscreened_plasma_energy_over_polarisations_eV": 4.61, "polarisation_of_plasmon_and_onset": "along c", "lowest_plasmon_eV": 11.1, "interband_onset_eV": null, "reflectance_percent": {"450 nm": 51, "550 nm": 56, "633 nm": 60, "650 nm": 61}, "permittivity_at_633_nm": {"ε1": -6.2, "ε2": 13}, "dip_in_reflectance": {"wavelength_nm": 470, "reflectance_percent": 50}, "interband_ε2": {"0.5 eV": 92, "0.75 eV": 64, "1 eV": 29, "1.25 eV": 17, "1.5 eV": 12, "2 eV": 13, "3 eV": 12, "5 eV": 5.5}, "plasmonic_quality_−ε1/ε2_at_633_nm": 0.47, "colour_CIELAB": {"L*": 80, "a*": 3, "b*": 6, "C*": 6}, "sunlight_absorbed_by_an_opaque_piece_percent": 30, "daylight_through_a_10_nm_film_percent": 33, "width_of_hyperbolic_range_eV": 0.0, "absorption_of_a_small_sphere_in_water_um2_per_um3": {"400 to 700 nm": 21, "700 to 1350 nm": 4.2}, "mean_interband_ε2_from_800_to_2500_nm": 40}, "ground_state": {"method": "r²SCAN", "program": "dft", "energy_above_hull_meV_per_atom": 33, "magnetic_order": "none"}, "notes_on_the_results": {"notes": ["The free electrons' plasma energy is 5.75 eV (4.6 across c and 7.5 along c). The plasmon is given for light polarised along c, where the crystal conducts best. That polarisation's ε₁ first rises through zero at 8.41 eV, but with an ε₂ of 2.0 that is too damped to count as a plasmon. With such a loss a zero counts only if its width is under a fifth of its energy, and this one's width is 5.84 eV. The lowest zero that is sharp, or has little loss, is the plasmon at 11.10 eV.", "For light polarised along c, the ε₂ of the transitions between bands is already over 1 at 0.3 eV, the lowest energy that is looked at, so no onset is given. A clear window, in which it stays under 1 just above the plasmon, is looked for only where the plasmon lies under 5 eV.", "At 633 nm, by axis, ε is −4.4 + 15i across c and −9.7 + 8.4i along c. Depending on the polarisation, it reflects 56% across c and 70% along c, a contrast of 14 points.", "The absorption of a small sphere of it in water has no strong, clear peak between 0.5 and 5 eV, but rises to 93 μm² per μm³ by 5 eV. The sphere's plasmon needs ε₁ near −3.5 and a small ε₂.", "The remaining notes are on the crystal's structure and ground state.", "The crystal lies 33 meV per atom above another structure of this formula, one built by analogy with a form of LuCu₅, in space group F-43m."]}, "run_times": {"this_property": ["r²SCAN single point with independent-particle optics (6 atoms, 891 k-points, 87 bands, k·p interpolation between the k-points): 1.7 min on 4 vCPUs (Intel Xeon)."]}}